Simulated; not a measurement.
{"formula": "Sc2Hf2Zr3", "space_group": "C2/m", "property": "relaxed structure and formation energy", "method": {"name": "r²SCAN", "program": "dft", "known_error": "On alloys and other crystals with few anions or none in our tests, it missed measured formation enthalpies by 0.05 eV per atom and volumes by 1.5% on average. Its competing phases and elements may have used any of our builds. Put on one zero, their energies agreed within 0.13 meV per atom in nine of ten, but about one magnetic run in fifty ended in another state."}, "notes": ["A learned potential took the relaxation's first steps, and DFT finished it. No distortion of lower symmetry was looked for, except any that an order of spins or orbitals brings, so the crystal may be unstable against one.", "The values with spin–orbit coupling rest on a further run, with no atom moved. All the others leave it out.", "The hull is built from a list of measured and predicted phases of these elements, in the same method. Most of those were relaxed by a learned potential and then loosely by DFT, which in a few left the potential's cell as it was.", "In our tests the cohesive energies of 22 transition metals missed by 0.4 eV per atom on average, and a compound carries its elements' errors in proportion.", "The states at the Fermi level are averaged over about 0.1 eV.", "A label such as Zr1 counts that element's sites, in the structure's order.", "The formation energy is relative to hcp Sc (ferromagnetic in r²SCAN, unlike the real metal; the moments lower that metal by about 40 meV per Sc atom), hcp Hf and ω-Zr (lower in r²SCAN than its usual form).", "Our list of phases has no other structure of this formula, so none was compared."], "values": {"formation_energy_eV_per_atom": 0.052, "energy_above_hull_meV_per_atom": 72, "cohesive_energy_eV_per_atom": 5.36, "band_gap_eV": 0.0, "states_at_fermi_level_per_eV_per_atom": 0.92, "unenhanced_sommerfeld_coefficient_mJ_per_K2_per_mol_of_atoms": 2.18, "density_g_per_cm3": 7.39, "volume_Å3_per_atom": 23.12, "magnetic_order": "none", "formation_energy_with_spin_orbit_eV_per_atom": 0.049, "band_gap_with_spin_orbit_eV": 0.0, "states_at_fermi_level_with_spin_orbit_per_eV_per_atom": 0.92, "dimensions_of_bonding": 3, "is_polar": false, "nearest_neighbours_Å": {"Sc–Sc": 2.83, "Sc–Zr": 2.97, "Hf–Zr": 3.03}, "neighbours": {"Sc": "3 Sc (1 at 2.83 and 2 at 3.18 Å), 4 Zr (1 at 2.97, 1 at 2.99 and 2 at 3.19 Å) and 4 Hf (2 at 3.30 and 2 at 3.31 Å)", "Hf": "5 Zr (1 at 3.03, 2 at 3.27 and 2 at 3.34 Å), 4 Hf (2 at 3.18 and 2 at 3.25 Å) and 4 Sc (2 at 3.30 and 2 at 3.31 Å)", "Zr1": "2 Sc at 2.99 Å, 6 Zr (2 at 3.18 and 4 at 3.20 Å) and 4 Hf at 3.34 Å [cuboctahedron]", "Zr2": "3 Sc (1 at 2.97 and 2 at 3.19 Å), 3 Hf (1 at 3.03 and 2 at 3.27 Å) and 6 Zr (2 at 3.18, 2 at 3.20 and 2 at 3.40 Å) [anticuboctahedron]"}, "lowest_mixture_of_other_formulas": [{"formula": "HfZr2", "space_group": "P6/mmm", "share_of_atoms": 0.643, "formation_energy_eV_per_atom": -0.03, "structure_is_from": "OQMD"}, {"formula": "Sc", "share_of_atoms": 0.271}, {"formula": "ScHf5", "space_group": "P-62m", "share_of_atoms": 0.086, "formation_energy_eV_per_atom": -0.006, "structure_is_from": "the Materials Project"}], "energy_above_that_mixture_meV_per_atom": 72}, "structure": {"cell": {"a": 14.949, "b": 3.176, "c": 7.804, "beta": 119.14}, "sites": [["Sc", "4i", 0.0719, 0, 0.4312], ["Hf", "4i", 0.3541, 0, 0.1497], ["Zr", "2a", 0, 0, 0], ["Zr", "4i", 0.2942, 0, 0.7188]], "relaxed_in": "r²SCAN", "before_relaxation": {"source": "a calculated one from the Alexandria database", "space_group": "C2/m", "cell": {"a": 14.91, "b": 3.17, "c": 7.802, "beta": 119.12}, "sites": [["Sc", "4i", 0.0718, 0, 0.4297], ["Hf", "4i", 0.3541, 0, 0.1519], ["Zr", "2a", 0, 0, 0], ["Zr", "4i", 0.2943, 0, 0.72]]}}, "notes_on_the_results": {"notes": ["No lower state came from starting with parallel or opposed spins."]}, "run_times": {"relaxation_and_ground_state": ["The learned potential PET-MAD, first guess at the structure, which DFT may not use (7 atoms): 15 s on 4 vCPUs (AMD EPYC).", "r²SCAN single point, 20 runs (7 atoms): from 11 s (60 k-points, spin-polarised) to 37 s (225 k-points, spin-polarised, light settings) on 4 vCPUs (AMD EPYC), summing to 6.8 min.", "r²SCAN single point, 4 runs (14 atoms, spin-polarised, light settings): from 15 s to 23 s (both of those: 120 k-points) on 16 vCPUs (AMD EPYC), summing to 73 s.", "r²SCAN relaxation (7 atoms, 225 k-points, 5 steps): 11 s on 16 vCPUs (AMD EPYC).", "r²SCAN single point with band energies (7 atoms, 288 k-points, bands at 414 k-points): 14 s on 16 vCPUs (AMD EPYC).", "r²SCAN single point with density of states (7 atoms, 135 k-points, 1,080-point k-mesh for the density of states): 10 s on 16 vCPUs (AMD EPYC).", "r²SCAN+SOC single point with density of states (7 atoms, 135 k-points, 1,080-point k-mesh for the density of states): 35 s on 16 vCPUs (AMD EPYC).", "Together these used 66 vCPU-minutes."]}}